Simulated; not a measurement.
{"formula": "AlCr5Se8", "space_group": "F-43m", "property": "electric field gradients and quadrupole couplings", "method": {"name": "r²SCAN", "program": "dft", "known_error": "In our tests on 74 crystals, none a known magnet or with a U, 83 quadrupole couplings lay typically 10% from the measured ones, but small ones can be far off, and in four salts with nearly degenerate d orbitals Fe's Mössbauer splittings were mostly 1.6 to 3 times too large."}, "notes": ["The gradients are for atoms at rest. Vzz is the tensor's principal value of largest size. A coupling is the size of eQVzz/h, for the isotope's tabulated quadrupole moment Q (Stone, IAEA, INDC(NDS)-0833, 2021). A site's number counts its element's sites in the structure's order.", "The gradients are those of the magnetic state, whose order, uneven filling of the orbitals or slight distortion can give a site a gradient or an asymmetry that the structure's symmetry forbids. Where it makes a site's atoms differ, the largest is given. An NQR line leaves out the hyperfine field of that order, which would split it.", "The remaining notes are on the crystal's structure and ground state.", "r²SCAN can choose the wrong magnetic order, or give one to a crystal that really has none."], "caution": "The crystal's structure or ground state is in some doubt; see the notes after the results.", "structure": {"cell": {"a": 10.602}, "sites": [["Al", "4a", 0, 0, 0], ["Cr", "4c", 0.25, 0.25, 0.25], ["Cr", "16e", 0.6221, 0.6221, 0.6221], ["Se", "16e", 0.3851, 0.3851, 0.3851], ["Se", "16e", 0.8677, 0.8677, 0.8677]], "relaxed_in": "r²SCAN", "starting_structure": "a calculated one from the Alexandria database"}, "values": {"sites": {"Al": {"Vzz_1e21_V_per_m2": 0.0}, "Cr1": {"Vzz_1e21_V_per_m2": 0.0}, "Cr2": {"Vzz_1e21_V_per_m2": -0.83, "asymmetry": 0.0, "Vzz_axis": "along ⟨111⟩", "isotope": "53Cr", "quadrupole_coupling_size_MHz": 3.02, "highest_NQR_line_MHz": 1.51}, "Se1": {"Vzz_1e21_V_per_m2": -0.26, "asymmetry": 0.0}, "Se2": {"Vzz_1e21_V_per_m2": 12.6, "asymmetry": 0.0}}}, "ground_state": {"method": "r²SCAN", "program": "dft", "energy_above_hull_meV_per_atom": 0, "magnetic_order": "ferromagnetic"}, "notes_on_the_results": {"notes": ["By Löwdin's projections, Cr2's d orbitals hold 4.71 electrons, and dxy + dx²−y² − (dxz + dyz)/2 − dz² is −0.03, with z along the axis of Vzz. These counts move charge from anions to cations, so they compare only between sites with like neighbours, and to about 0.03 electron. A positive imbalance makes Vzz more positive, but uneven p orbitals, which aren't counted, often outweigh it.", "The remaining notes are on the crystal's structure and ground state.", "Without a U, the gap in r²SCAN of a compound with moments on an open d shell can be several times too narrow."]}, "run_times": {"this_property": ["r²SCAN single point with electric field gradients (14 atoms, 5×5×5 k-mesh, spin-polarised): 75 s on 4 vCPUs (AMD EPYC).", "r²SCAN single point (14 atoms, 5×5×5 k-mesh, spin-polarised): 54 s on 4 vCPUs (AMD EPYC).", "Together these used 8.6 vCPU-minutes."]}}